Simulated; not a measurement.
{"formula": "Zr3Fe2Ir", "space_group": "P4/mmm", "property": "relaxed structure and formation energy", "method": {"name": "r²SCAN", "program": "dft", "known_error": "On magnetic metals in our tests, it missed measured formation enthalpies by 0.08 eV per atom and volumes by 2% on average. Its competing phases and elements may have used any of our builds. Put on one zero, their energies agreed within 0.13 meV per atom in nine of ten, but about one magnetic run in fifty ended in another state."}, "notes": ["A learned potential took the relaxation's first steps, and DFT finished it. No distortion of lower symmetry was looked for, except any that an order of spins or orbitals brings, so the crystal may be unstable against one.", "The values with spin–orbit coupling rest on a further run, with no atom moved and the spins started along c. All the others leave it out.", "The hull is built from a list of measured and predicted phases of these elements, in the same method. Most of those were relaxed by a learned potential and then loosely by DFT, which in a few left the potential's cell as it was.", "In our tests the cohesive energies of 22 transition metals missed by 0.4 eV per atom on average, and a compound carries its elements' errors in proportion.", "The states at the Fermi level are averaged over about 0.1 eV.", "A label such as Zr1 counts that element's sites, in the structure's order.", "The formation energy is relative to ω-Zr (lower in r²SCAN than its usual form), ferromagnetic bcc Fe and fcc Ir.", "Our list of phases has no other structure of this formula, so none was compared.", "r²SCAN puts the magnetic metals Cr, Fe and Co too low in energy beside many of their compounds, so one that has been made can seem unstable, most of all where that element is among its competing phases. In our tests, the formation energies of CoSb, Co₂P, Zr₂Co, HfCo₂, FeGe, FeSi and Cr₃Si lay about 0.1 to 0.2 eV per atom above measured ones, but those of Pt's alloys with Cr or Fe (CrPt₃, FePt, FePt₃ and Fe₃Pt) lay about as far below.", "r²SCAN can give a metal moments that are too large, or that the real one lacks, and can choose the wrong order."], "values": {"formation_energy_eV_per_atom": -0.355, "energy_above_hull_meV_per_atom": 128, "cohesive_energy_eV_per_atom": 5.94, "band_gap_eV": 0.0, "states_at_fermi_level_per_eV_per_atom": 0.61, "unenhanced_sommerfeld_coefficient_mJ_per_K2_per_mol_of_atoms": 1.43, "density_g_per_cm3": 9.45, "volume_Å3_per_atom": 16.91, "magnetic_order": "ferrimagnetic", "kind_of_order_is_decided_in_this_method": true, "net_moment_μB_per_formula_unit": 1.2, "formation_energy_with_spin_orbit_eV_per_atom": -0.352, "band_gap_with_spin_orbit_eV": 0.0, "states_at_fermi_level_with_spin_orbit_per_eV_per_atom": 0.62, "dimensions_of_bonding": 3, "is_polar": false, "nearest_neighbours_Å": {"Zr–Fe": 2.74, "Zr–Ir": 2.85}, "neighbours": {"Zr1": "8 Fe at 2.81 Å and 6 Zr (2 at 3.17 and 4 at 3.22 Å)", "Zr2": "4 Fe at 2.74 Å, 4 Ir at 2.85 Å and 6 Zr (1 at 3.17, 4 at 3.22 and 1 at 3.42 Å)", "Fe": "8 Zr (4 at 2.74 and 4 at 2.81 Å), 5 Fe (4 at 3.22 and 1 at 3.30 Å) and 1 Ir at 3.23 Å", "Ir": "8 Zr at 2.85 Å, 4 Ir at 3.22 Å and 2 Fe at 3.23 Å"}, "lowest_mixture_of_other_formulas": [{"formula": "ZrFe2", "space_group": "Fd-3m", "share_of_atoms": 0.5, "formation_energy_eV_per_atom": -0.199, "structure_is_from": "the Materials Project"}, {"formula": "Zr2Ir", "space_group": "Pnma", "share_of_atoms": 0.5, "formation_energy_eV_per_atom": -0.765, "structure_is_from": "Alexandria"}], "energy_above_that_mixture_meV_per_atom": 128}, "structure": {"cell": {"a": 3.223, "c": 9.765}, "sites": [["Zr", "1a", 0, 0, 0], ["Zr", "2g", 0, 0, 0.3251], ["Fe", "2h", 0.5, 0.5, 0.1691], ["Ir", "1d", 0.5, 0.5, 0.5]], "relaxed_in": "r²SCAN", "before_relaxation": {"source": "a guess, made by putting other elements into a known structure and scaling its cell", "space_group": "P4/mmm", "cell": {"a": 3.223, "c": 9.596}, "sites": [["Zr", "1a", 0, 0, 0], ["Zr", "2g", 0, 0, 0.3243], ["Fe", "2h", 0.5, 0.5, 0.1665], ["Ir", "1d", 0.5, 0.5, 0.5]]}}, "run_times": {"relaxation_and_ground_state": ["The learned potential PET-OMat, first guess at the structure, which DFT may not use (6 atoms): 9 s on 4 vCPUs (AMD EPYC).", "r²SCAN single point, 3 runs (6 atoms, spin-polarised): from 14 s (100 k-points) to 27 s (324 k-points, light settings) on 4 vCPUs (AMD EPYC), summing to 62 s.", "r²SCAN relaxation, 4 runs (spin-polarised): from 14 s (6 atoms, 968 k-points, 4 steps) to 25 s (12 atoms, 196 k-points, 7 steps) on 16 vCPUs (AMD EPYC), summing to 69 s.", "r²SCAN single point, 21 runs: from 8 s (6 atoms, 324 k-points, light settings) to 50 s (12 atoms, 192 k-points, spin-polarised, light settings) on 4 vCPUs (AMD EPYC), summing to 10 min.", "r²SCAN single point, 2 runs (spin-polarised): 15 s (12 atoms, 484 k-points) and 24 s (24 atoms, 96 k-points, light settings) on 16 vCPUs (AMD EPYC).", "r²SCAN single point with band energies (6 atoms, 968 k-points, bands at 211 k-points, spin-polarised): 14 s on 16 vCPUs (AMD EPYC).", "r²SCAN single point with density of states (6 atoms, 243 k-points, 1,944-point k-mesh for the density of states, spin-polarised): 18 s on 4 vCPUs (AMD EPYC).", "r²SCAN+SOC single point with density of states (6 atoms, 243 k-points, 1,944-point k-mesh for the density of states): 20 s on 16 vCPUs (AMD EPYC).", "Together these used 85 vCPU-minutes."]}}